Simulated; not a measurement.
{"formula": "Ru3Al2Si3", "space_group": "P-1", "property": "point defect", "of": {"defect": "Ti on Al's site", "site": ["Al", "2i", 0.4219, 0.6749, 0.0592]}, "method": {"name": "DD-RSH-CAM supercell at one k-point, with the atoms held where r²SCAN left them after a search in PBEsol, and corrected for its size", "program": "VASP 6.6.1, with our DFT code for the band gap and the permittivities, and pydefect 0.10.1 for the correction", "known_error": "Only four levels of V to Ni in semiconductors were checked, which were 0.5 eV from measured ones on average and up to 1.2."}, "notes": ["Each charge's spin was chosen at a k-point that splits degenerate levels, and in PBEsol unless another came close there, so a higher one may be the true one. Only the nearest neighbours are listed, so longer bonds may be left out.", "The remaining notes are on the crystal's structure and ground state.", "In an intermetallic compound, boride, carbide or silicide of a transition metal, the gap in r²SCAN can be too wide as well as too narrow."], "caution": "Some of these results are doubtful; see the notes after them.", "structure": {"cell": {"a": 4.756, "b": 6.635, "c": 7.817, "alpha": 102.7, "beta": 106.35, "gamma": 100.59}, "sites": [["Ru", "2i", 0.0399, 0.2886, 0.4217], ["Ru", "2i", 0.1372, 0.32, 0.0571], ["Ru", "2i", 0.3683, 0.0269, 0.2343], ["Al", "2i", 0.048, 0.643, 0.2681], ["Al", "2i", 0.4219, 0.6749, 0.0592], ["Si", "2i", 0.1891, 0.9771, 0.8884], ["Si", "2i", 0.2657, 0.0253, 0.5227], ["Si", "2i", 0.4589, 0.5848, 0.6484]], "relaxed_in": "r²SCAN", "starting_structure": "a guess, made by putting other elements into another crystal's structure, and relaxing or resizing it with learned potentials"}, "values": {"host_band_gap_eV": 0.42, "stable_charges": [0], "further_charges_may_be_stable": true, "transition_levels": []}, "ground_state": {"method": "r²SCAN", "program": "our DFT code", "energy_above_hull_meV_per_atom": 0, "magnetic_order": "none"}, "notes_on_the_results": {"notes": ["Those differ slightly, which adds to the error of any difference between the runs, and can by itself fail a check.", "Charges from +1 to −1 were calculated, in a supercell of 80 atoms whose images lie 10.5 Å apart. There, at one mean-value k-point, away from Γ, VASP relaxed twelve defect structures with PBEsol, and then, with r²SCAN, the best at each charge that the defect held. A relaxation stops, often at its first step in the second functional, once it is predicted to gain under 4 meV more in the first or 8 meV in the second, and that gain is counted. One that runs out of steps may have up to 50 meV left. The size correction (after Kumagai and Oba) uses a static permittivity of 35 to 43 by axis, from our DFT code's perturbation theory with r²SCAN. That functional gives this crystal a direct gap of only 0.19 eV, so the permittivity is a rough one, from a coarse k-mesh that avoids the points of high symmetry. Of two sites it is on the one that is lowest at a charge of +1, by 0.25 eV in PBEsol. Its other charges were started only there, and on another site its levels may differ.", "VASP then ran DD-RSH-CAM on three of the defect's structures and on the perfect cell, with the atoms held. Those are the states that were stable in r²SCAN or might become so, with any other spin that lay lowest in PBEsol but that neither of the two could hold, and the hybrid hasn't tested any other charge. The valence-band top is the perfect cell's highest level, moved by r²SCAN's step from its k-point to the true top, and the gap of 0.4 eV is DD-RSH-CAM's by our DFT code. DD-RSH-CAM's share of exact exchange falls from 100% at short range to 4% at long range, which is the inverse of the crystal's electronic permittivity, and is half way between at 0.3 Å. Where a band edge is made of d levels whose shell isn't full, DD-RSH-CAM's gap can be far too wide: by 1 to 3 eV in the monoxides from MnO to NiO (Liu et al., 2020, J. Phys.: Condens. Matter 32, 015502). In our tests it is 0.7 eV too wide in TiO₂, whose shell is empty, and in LiCoO₂, whose cobalt has no moment, it is 6.5 eV where HSE06 gives 4.2.", "A charge of −1 isn't counted, since its last carriers may belong to the host, and stay near the defect only in so small a cell. But it may be a real state of the defect.", "As the Fermi level rises through the gap, the defect's charge seems to go from 0 to −1. (0/−1) isn't settled, and came out 0.31 eV above the valence-band top and 0.11 eV below the conduction-band bottom. No positive state was found to be stable in the gap (though the crossing (+1/0) lies only 0.02 eV inside the valence band).", "Counting from the valence-band top, the study from r²SCAN's energies, in HSE06's gap of 0.6 eV, has (+1/0) at 0.21 eV. That puts (+1/0) 0.40 eV below HSE06's conduction-band bottom.", "At a charge of 0, with one unpaired electron and 64% of the atoms' spin on one Ti, it has 4 Ru at 2.48 to 2.68 Å, 3 Si at 2.58 to 2.78 Å and 3 Al at 2.67 to 2.96 Å, where Al had 4 Ru at 2.49 to 2.57 Å, 2 Si at 2.55 to 2.86 Å and 3 Al at 2.62 to 2.94 Å, and lies 0.5 Å off the site. At a charge of −1, it has 4 Ru at 2.48 to 2.70 Å, 3 Si at 2.55 to 2.67 Å and 3 Al at 2.66 to 3.00 Å, where Al had 4 Ru at 2.49 to 2.57 Å, 2 Si at 2.55 to 2.86 Å and 3 Al at 2.62 to 2.94 Å, and lies 0.5 Å off the site.", "Where Ti has a partly filled d or f shell, its levels are less sure, since its structures and spins come from semilocal functionals, and a hybrid too can misplace such a shell. At a charge of −1 the extra electrons spread widely from each of the search's usual starting structures that settled in PBEsol, whose conduction band lies too low. A DX centre isn't ruled out."]}, "run_times": {"this_property": ["Our DFT code, r²SCAN DFPT permittivity and Born charges with their ground state (16 atoms, 192 k-points, further k-points of its own for the field's response): 2.6 min on 16 vCPUs (AMD EPYC).", "Our DFT code, RPA@r²SCAN dielectric matrix at one q-point with its ground state (16 atoms, 4 k-points, 929 empty bands, 150 eV screening cutoff): 27 s on 16 vCPUs (AMD EPYC).", "Our DFT code, DD-RSH-CAM single point (16 atoms, 72 k-points): 3.0 min on 16 vCPUs (AMD EPYC).", "Our DFT code, DD-RSH-CAM's screened stand-in single point with band energies, 2 runs (16 atoms, 72 k-points): 5.3 min (bands at 5 k-points) and 7.2 min (bands at 7 k-points) on 16 vCPUs (Intel Xeon).", "Our DFT code, r²SCAN single point (16 atoms, 45 k-points): 10 s on 4 vCPUs (AMD EPYC).", "Our DFT code, HSE06 single point with band energies, 2 runs (16 atoms, 72 k-points): 4.1 min (bands at 5 k-points) and 4.9 min (bands at 7 k-points) on 16 vCPUs (AMD EPYC).", "Our DFT code, r²SCAN single point with band energies (16 atoms, 96 k-points, bands at 4 k-points): 7 s on 16 vCPUs (AMD EPYC).", "Our DFT code, r²SCAN DFPT permittivity and Born charges with their ground state (16 atoms, 45 k-points): 2.4 min on 16 vCPUs (AMD EPYC).", "Our DFT code, r²SCAN DFPT Γ-point phonons with their ground state (16 atoms, 45 k-points): 44 s on 16 vCPUs (AMD EPYC).", "pydefect, finite-size charge corrections, 13 runs: 3 s each on 4 vCPUs (AMD EPYC), summing to 39 s.", "Its runs, timed or not, include those on the perfect crystal, and the semilocal search for the defect's structures."]}}